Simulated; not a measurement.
{"formula": "K2ZnSn2Se6", "space_group": "P4/ncc", "property": "electric field gradients and quadrupole couplings", "method": {"name": "r²SCAN+rVV10", "program": "dft", "known_error": "In our tests on 74 crystals, 83 quadrupole couplings of various elements lay typically 10% from the measured ones, and within 25% four times in five, though small ones can be far off."}, "notes": ["The gradients are for atoms at rest. Vzz is the tensor's principal value of largest size. A coupling is the size of eQVzz/h, for the isotope's tabulated quadrupole moment Q (Stone, IAEA, INDC(NDS)-0833, 2021). A site's number counts its element's sites in the structure's order.", "Spin–orbit coupling is left out, which can move the gradients at and beside Sn. In our tests it moved some heavy elements' by next to nothing, and Bi's in Bi₂Se₃ by over half.", "The remaining notes are on the crystal's structure and ground state.", "The gap in r²SCAN+rVV10 is typically 20 to 30% too narrow, by our tests."], "values": {"sites": {"K1": {"Vzz_1e21_V_per_m2": 1.28, "asymmetry": 0.0, "isotope": "39K", "quadrupole_coupling_size_MHz": 1.86, "highest_NQR_line_MHz": 0.931}, "K2": {"Vzz_1e21_V_per_m2": 0.54, "asymmetry": 0.0, "isotope": "39K", "quadrupole_coupling_size_MHz": 0.784, "highest_NQR_line_MHz": 0.392}, "Zn": {"Vzz_1e21_V_per_m2": -0.42, "asymmetry": 0.0, "Vzz_axis": "along c", "isotope": "67Zn", "quadrupole_coupling_size_MHz": 1.23, "highest_NQR_line_MHz": 0.369}, "Sn": {"Vzz_1e21_V_per_m2": 8.28, "asymmetry": 0.35}, "Se1": {"Vzz_1e21_V_per_m2": -33.6, "asymmetry": 0.4}, "Se2": {"Vzz_1e21_V_per_m2": 31.0, "asymmetry": 0.7}}}, "structure": {"origin_choice": 2, "cell": {"a": 8.144, "c": 19.582}, "sites": [["K", "4c", 0.25, 0.25, 0.0242], ["K", "4c", 0.25, 0.25, 0.324], ["Zn", "4b", 0.75, 0.25, 0], ["Sn", "8e", 0.75, 0.25, 0.1613], ["Se", "8f", 0.0838, 0.9162, 0.25], ["Se", "16g", 0.0701, 0.5924, 0.0806]], "relaxed_in": "r²SCAN+rVV10", "starting_structure": "a measured one from the Crystallography Open Database"}, "ground_state": {"method": "r²SCAN+rVV10", "program": "dft", "energy_above_hull_meV_per_atom": 0, "magnetic_order": "none"}, "run_times": {"this_property": ["r²SCAN+rVV10 single point with electric field gradients (44 atoms, 32 k-points): 81 s on 16 vCPUs (Intel Xeon)."]}}